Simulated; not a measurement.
{"fragment": "CH3C(CH2)CH2", "formula": "C4H7", "face": "IrAl(110)", "about": "Part of a network of reactions for the thermal atomic layer deposition of IrAl on itself. The slab was cut from the crystal at rev-vdW-DF2's lattice (a = 3.006 Å), and is 6.5 Å thick, with its lowest 50% of atoms held and Al and Ir outermost. In rev-vdW-DF2 it had the lowest surface energy, by only 1 to 3%, of 8 endings of 5 low-index faces that aren't polar, each in its smallest cell, at chemical potentials midway between those of the film's equilibria with its two neighbouring solids. In rev-vdW-DF2's tests of this slab with Cl, CO and an adatom, a finer k-mesh than the energies' moved an energy of adsorption by up to 0.04 eV (2.2%), a wider cell (where the site was the same) by 0.02 eV (1.0%), and more held layers by 0.08 eV (4.1%), where the percentages are of those energies' mean size.", "method": "Plane-wave PAW DFT. rev-vdW-DF2 made the structures and vibrations, from starts that learned potentials proposed, and r²SCAN+rVV10, optB88-vdW and RPBE are single points on those structures. optB88-vdW is close kin to rev-vdW-DF2, so their agreement shows little, and RPBE has no dispersion, so it binds large fragments too weakly. A star marks what is adsorbed. Each fragment is alone in its cell on a clean face, where a film that grows is crowded and rough. Energies are electronic, with no zero-point energy unless they say so. The slab is Al32Ir32, with its lowest 32 atoms held, in a cell of 1.02 nm² by 22.5 Å, with a dipole correction. Its k-mesh is 2×2 shifted for structures and 3×3 for energies, which are extrapolated from a Gaussian smearing of 0.2 eV. Each energy had a search for lower electronic states. rev-vdW-DF2's also tested for a magnet, and the other methods have spin only where it found one. Free molecules and solids were relaxed in rev-vdW-DF2 too, in cells and meshes of their own, and each method has one cutoff for them and the slab. Atoms count as bonded within 1.22 times the sum of their covalent radii plus 0.1 Å, and hollows of different stacking aren't told apart. Wavenumbers are with the slab held still, so by the reduced mass the stretch of a bond to one of its atoms is too low, by up to about half where that atom is much the lighter.", "search": "The learned potential PET-MAD relaxed 112 starts, which were made by docking it at random sites. It then tried 64 changes to the lowest. Another learned potential relaxed 144 more starts. DFT relaxed 3 of the proposed structures.", "known_errors": ["Against 9 binding energies of H, O and small molecules on Ru, Rh and Ir, derived from measurements, the mean absolute error was 0.33 eV (29% of the mean size) in rev-vdW-DF2, 0.49 (43%) in r²SCAN+rVV10, 0.33 (29%) in optB88-vdW and 0.29 (25%) in RPBE. In rev-vdW-DF2, all of them were too strong. RPBE's error is mostly that of NH₃ and two alkanes, which it binds too weakly or not at all. In rev-vdW-DF2, 7 differences between them of over 0.2 eV (0.61 on average) were 25% off, and 100% had the right sign. So rev-vdW-DF2 missed our pass mark (0.2 eV and 25%, with differences under 50% off and 85% right in sign). Trends between faces are barely tested. No measured case had a halogen, a precursor or a large ligand, or was on Mo or a compound.", "A random 75 early fragments were searched again, about three times as hard and from another seed. In rev-vdW-DF2 that found a state over 0.1 eV lower (3% of a mean formation energy) in 6 of them, by at most 0.8 eV. The larger ones among them had had about 50 to 65 starts on PET-MAD, where later ones have 112."], "formation_energy_eV": {"reaction": "4 CH4(g) → CH3C(CH2)CH2* + 4.5 H2(g)", "rev-vdW-DF2": 2.46, "r²SCAN+rVV10": 2.71, "optB88-vdW": 2.53, "RPBE": 3.9, "range": "1.44 eV, 50% of their mean size (0.25 eV without RPBE)", "signs": "agree"}, "in_rev-vdW-DF2": {"bonded": "C to 1 Ir (×3)", "bonds_to_the_slab_Å": {"C1–Ir(s)": [2.21], "C4–Ir(s)": [2.35], "C5–Ir(s)": [2.17]}, "own_bonds_Å": {"C1–C4": 1.43, "C4–C5": 1.5, "C4–C8": 1.51}, "bader_charge_e": -0.24, "bader_charges_e": {"C1": -0.15, "C4": -0.07, "C5": -0.12, "C8": 0.02}, "work_function_eV": {"clean": 5.22, "with_it": 4.5}, "d_band_centre_of_the_bonded_atoms_when_clean_eV": -1.69, "largest_move_of_a_slab_atom_Å": 0.22, "wavenumbers_cm-1": "69 92 128 208 283 325 382 403 446 559 705 791 814 942 966 978 1000 1045 1052 1235 1316 1361 1410 1418 1433 1462 2905 2952 2956 2969 3002 3017 3062", "poses_and_their_eV_above_it_on_the_structures_mesh": [["C to 1 Ir (×3)", 0.0], ["C to 1 Ir; C to 1 Al and 1 Ir (×2)", 0.59]], "structure_Å": "C1 0.00 0.00 2.07; H2 -1.04 0.32 2.23; H3 0.73 0.67 2.53; C4 0.28 -1.40 2.10; C5 -0.84 -2.39 2.01; H6 -1.77 -1.98 2.43; H7 -0.60 -3.33 2.52; C8 1.52 -1.87 2.83; H9 1.24 -1.98 3.90; H10 2.35 -1.16 2.76; H11 1.88 -2.86 2.50; Ir(s) 0.54 -0.43 -0.03; Ir(s) -1.18 -2.80 -0.10"}, "run_times": ["a search for a fragment's poses with the learned potential PET-MAD (75 atoms): 367 s on 16 vCPUs (AMD EPYC).", "relaxations with a learned potential, and not DFT (75 atoms): 16 s on one shared H100.", "rev-vdW-DF2 relaxation of a slab, 4 runs (64 to 75 atoms): 18 to 131 s each on 16 vCPUs (AMD EPYC, Intel Xeon).", "rev-vdW-DF2 single point on a slab, with a search for lower electronic states, 3 runs (64 to 75 atoms): 18 to 181 s each on 16 vCPUs (AMD EPYC).", "r²SCAN+rVV10 single point on a slab, with a search for lower electronic states, 2 runs (64 to 75 atoms): 67 to 155 s each on 16 vCPUs (AMD EPYC, Intel Xeon).", "optB88-vdW single point on a slab, with a search for lower electronic states, 2 runs (64 to 75 atoms): 24 to 49 s each on 16 vCPUs (AMD EPYC, Intel Xeon).", "RPBE single point on a slab, with a search for lower electronic states, 2 runs (64 to 75 atoms): 18 to 38 s each on 16 vCPUs (AMD EPYC, Intel Xeon).", "rev-vdW-DF2 force constants of an adsorbate by finite differences in the DFT code, 2 runs (75 atoms): 357 to 499 s each on 16 vCPUs (Intel Xeon)."]}